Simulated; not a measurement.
{"formula": "MnGeO4", "space_group": "Cmmm", "property": "shifts of the vibrations at Γ with pressure", "method": {"name": "harmonic modes at Γ, from force constants by displacements in r²SCAN+U, in cells with 2% less and more volume, with the shape and atoms relaxed, in the same magnetic order", "program": "The DFT code, with our own scripts for the modes and their slopes", "known_error": "We haven't tested a magnet's slopes against measurement, but in 14 insulators without moments, half of 62 measured slopes, all under 10 cm⁻¹ per GPa, were met within 0.4."}, "notes": ["A Grüneisen parameter is −d ln ν/d ln V, and a slope is that times the frequency over the bulk modulus, both at zero pressure and 0 K.", "In our tests, two codes' Grüneisen parameters differed by up to 0.15 for lines above 170 cm⁻¹, and mostly by up to 0.4 for those from 90 to 150, and none under 90 was compared. For a line near 90 cm⁻¹ that pressure softens fast, they were −5.9 and −4.4.", "Polar modes are taken at their transverse frequencies.", "The remaining notes are on the crystal's structure and ground state.", "In our tests on oxides, the gap in r²SCAN with a U missed measured ones by 0.5 eV on average, and was about as often too wide as too narrow.", "r²SCAN+U can choose the wrong magnetic order, or give one to a crystal that really has none."], "structure": {"cell": {"a": 6.216, "b": 6.245, "c": 2.875}, "sites": [["Mn", "2a", 0, 0, 0], ["Ge", "2c", 0.5, 0, 0.5], ["O", "4g", 0.3064, 0, 0], ["O", "4j", 0, 0.1948, 0.5]], "relaxed_in": "r²SCAN+U (U = 1.7 eV on Mn)", "starting_structure": "a guess, made by putting other elements into another crystal's structure, and relaxing or resizing it with learned potentials"}, "values": {"highest_mode_slope_cm-1_per_GPa": 5.3, "highest_mode_gruneisen_parameter": 1.6, "least_gruneisen_parameter_of_modes_from_50_cm-1": -4.0, "modes": [{"frequency_cm-1": 143, "symmetry": "B1g", "allowed_in": "Raman", "gruneisen_parameter": -4.0, "slope_cm-1_per_GPa": -2.3, "kinetic_energy_and_motion": "O 100%"}, {"frequency_cm-1": 229, "symmetry": "B1u", "allowed_in": "infrared", "gruneisen_parameter": 0.83, "slope_cm-1_per_GPa": 0.8, "kinetic_energy_and_motion": "Ge 45%, Mn 45%"}, {"frequency_cm-1": 296, "symmetry": "B2u", "allowed_in": "infrared", "gruneisen_parameter": 2.74, "slope_cm-1_per_GPa": 3.3, "kinetic_energy_and_motion": "Ge 52%, O 45%"}, {"frequency_cm-1": 317, "symmetry": "B3u", "allowed_in": "infrared", "gruneisen_parameter": 0.38, "slope_cm-1_per_GPa": 0.5, "kinetic_energy_and_motion": "O 70%, Ge 30%"}, {"frequency_cm-1": 381, "symmetry": "B2u", "allowed_in": "infrared", "gruneisen_parameter": 1.22, "slope_cm-1_per_GPa": 1.9, "kinetic_energy_and_motion": "Mn 47%, O 43%"}, {"frequency_cm-1": 416, "symmetry": "B3u", "allowed_in": "infrared", "gruneisen_parameter": 2.32, "slope_cm-1_per_GPa": 3.9, "kinetic_energy_and_motion": "Mn 71%, Ge 20%; stretches Mn–O"}, {"frequency_cm-1": 445, "symmetry": "B1g", "allowed_in": "Raman", "gruneisen_parameter": 0.92, "slope_cm-1_per_GPa": 1.6, "kinetic_energy_and_motion": "O 100%"}, {"frequency_cm-1": 512, "symmetry": "B2g", "allowed_in": "Raman", "gruneisen_parameter": 1.39, "slope_cm-1_per_GPa": 2.9, "kinetic_energy_and_motion": "O 100%; stretches Ge–O"}, {"frequency_cm-1": 519, "symmetry": "B1u", "allowed_in": "infrared", "gruneisen_parameter": 1.38, "slope_cm-1_per_GPa": 2.9, "kinetic_energy_and_motion": "O 66%, Mn 24%; stretches Mn–O"}, {"frequency_cm-1": 556, "symmetry": "B3g", "allowed_in": "Raman", "gruneisen_parameter": 1.32, "slope_cm-1_per_GPa": 3.0, "kinetic_energy_and_motion": "O 100%; stretches Mn–O"}, {"frequency_cm-1": 566, "symmetry": "B3u", "allowed_in": "infrared", "gruneisen_parameter": 1.99, "slope_cm-1_per_GPa": 4.5, "kinetic_energy_and_motion": "O 88%; stretches Ge–O and Mn–O"}, {"frequency_cm-1": 620, "symmetry": "B1u", "allowed_in": "infrared", "gruneisen_parameter": 1.39, "slope_cm-1_per_GPa": 3.5, "kinetic_energy_and_motion": "O 92%; stretches Ge–O"}, {"frequency_cm-1": 688, "symmetry": "B2u", "allowed_in": "infrared", "gruneisen_parameter": 1.64, "slope_cm-1_per_GPa": 4.5, "kinetic_energy_and_motion": "O 78%, Mn 22%; stretches Mn–O and Ge–O"}, {"frequency_cm-1": 689, "symmetry": "Ag", "allowed_in": "Raman", "gruneisen_parameter": 1.69, "slope_cm-1_per_GPa": 4.7, "kinetic_energy_and_motion": "O 100%; stretches Ge–O and Mn–O"}, {"frequency_cm-1": 828, "symmetry": "Ag", "allowed_in": "Raman", "gruneisen_parameter": 1.6, "slope_cm-1_per_GPa": 5.3, "kinetic_energy_and_motion": "O 100%; stretches Mn–O and Ge–O"}], "bulk_modulus_GPa": 248, "percent_change_of_axes_for_1_percent_of_volume": {"a": 0.38, "b": 0.4, "c": 0.22}}, "ground_state": {"method": "r²SCAN+U", "program": "dft", "energy_above_hull_meV_per_atom": 0, "magnetic_order": "antiferromagnetic"}, "notes_on_the_results": {"notes": ["A separate calculation of its harmonic spectrum, by frozen waves, found no imaginary mode at its own wavevectors."]}, "run_times": {"this_property": ["r²SCAN+U relaxation in a fixed cell, 6 runs (12 atoms, 330 k-points, spin-polarised): from 10 s (1 step) to 15 s (3 steps) on 16 vCPUs (AMD EPYC), summing to 77 s.", "r²SCAN+U finite-difference Γ-point phonons with their ground state, 3 runs (12 atoms, 192 k-points, spin-polarised): 87 s to 2.0 min each on 16 vCPUs (Intel Xeon), summing to 5.2 min.", "Together these used 1.7 vCPU-hours."]}}